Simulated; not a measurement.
{"formula": "MnSc3Se6", "space_group": "R3", "property": "relaxed structure and formation energy", "method": {"name": "r²SCAN", "program": "dft", "known_error": "On magnetic metals in our tests, it missed measured formation enthalpies by 0.08 eV per atom and volumes by 2% on average. Its competing phases and elements may have used any of our builds. Put on one zero, their energies agreed within 0.13 meV per atom in nine of ten, but about one magnetic run in fifty ended in another state."}, "notes": ["A learned potential took the relaxation's first steps, and DFT finished it. No distortion of lower symmetry was looked for, except any that an order of spins or orbitals brings, so the crystal may be unstable against one.", "The hull is built from a list of measured and predicted phases of these elements, in the same method. Most of those were relaxed by a learned potential and then loosely by DFT, which in a few left the potential's cell as it was.", "In our tests the cohesive energies of 22 transition metals missed by 0.4 eV per atom on average, and a compound carries its elements' errors in proportion.", "The states at the Fermi level are averaged over about 0.1 eV.", "A label such as Sc1 counts that element's sites, in the structure's order.", "Our list of phases has no other structure of this formula, so none was compared.", "Without a U, r²SCAN can turn an insulating sulfide or selenide with moments into a metal, as r²SCAN did GaV₄S₈ in our tests, though most such metals had no gap in HSE06 either.", "r²SCAN can give a metal moments that are too large, or that the real one lacks, and can choose the wrong order."], "caution": "Some of these results are doubtful; see the notes after them.", "values": {"formation_energy_eV_per_atom": -1.582, "energy_above_hull_meV_per_atom": 92, "cohesive_energy_eV_per_atom": 4.63, "band_gap_eV": 0.0, "states_at_fermi_level_per_eV_per_atom": 0.4, "unenhanced_sommerfeld_coefficient_mJ_per_K2_per_mol_of_atoms": 0.94, "density_g_per_cm3": 4.68, "volume_Å3_per_atom": 23.53, "magnetic_order": "ferromagnetic", "kind_of_order_is_decided_in_this_method": true, "net_moment_μB_per_formula_unit": 4.0, "dimensions_of_bonding": 3, "is_polar": true, "nearest_neighbours_Å": {"Mn–Se": 2.6, "Sc–Se": 2.67}, "neighbours": {"Mn": "6 Se (3 at 2.60 and 3 at 2.66 Å) [MnSe₆ octahedron, angles 85 to 96°]", "Sc1": "6 Se (3 at 2.69 and 3 at 2.71 Å) [ScSe₆ octahedron, angles 83 to 97°]", "Sc2": "6 Se (3 at 2.67 and 3 at 2.73 Å) and 1 Sc at 3.42 Å [ScSe₆ octahedron, angles 85 to 96°]", "Sc3": "6 Se (3 at 2.67 and 3 at 2.72 Å) and 1 Sc at 3.42 Å [ScSe₆ octahedron, angles 85 to 98°]", "Se1": "1 Mn at 2.66 Å and 3 Sc (2 at 2.67 and 1 at 2.71 Å)", "Se2": "1 Mn at 2.60 Å and 3 Sc (1 at 2.69, 1 at 2.72 and 1 at 2.73 Å)"}, "shortest_distances_of_other_pairs_Å": {"Mn–Sc": 3.42}, "lowest_mixture_of_other_formulas": [{"formula": "Sc2Se3", "space_group": "Fddd", "share_of_atoms": 0.5, "formation_energy_eV_per_atom": -1.97, "structure_is_from": "the Materials Project"}, {"formula": "MnSc2Se4", "space_group": "Fd-3m", "share_of_atoms": 0.35, "formation_energy_eV_per_atom": -1.679, "structure_is_from": "the Materials Project"}, {"formula": "MnSe2", "space_group": "P-3m1", "share_of_atoms": 0.15, "formation_energy_eV_per_atom": -0.675, "structure_is_by_analogy": true}], "energy_above_that_mixture_meV_per_atom": 92}, "structure": {"cell": {"a": 6.673, "c": 18.304}, "sites": [["Mn", "3a", 0, 0, 0], ["Sc", "3a", 0, 0, 0.1867], ["Sc", "3a", 0, 0, 0.4995], ["Sc", "3a", 0, 0, 0.6862], ["Se", "9b", 0.003, 0.6917, 0.0912], ["Se", "9b", 0.0109, 0.3539, 0.2602]], "relaxed_in": "r²SCAN", "before_relaxation": {"source": "a calculated one from the Alexandria database", "space_group": "R3", "cell": {"a": 6.683, "c": 18.334}, "sites": [["Mn", "3a", 0, 0, 0], ["Sc", "3a", 0, 0, 0.1851], ["Sc", "3a", 0, 0, 0.4991], ["Sc", "3a", 0, 0, 0.6845], ["Se", "9b", 0.0046, 0.693, 0.0893], ["Se", "9b", 0.0067, 0.3532, 0.2592]]}}, "notes_on_the_results": {"notes": ["Through its 6 Se, Mn shares a face with 1 Sc, edges with 3 Sc, and corners with 9 Sc. Through its 6 Se, Sc1 shares a face with 1 Mn, edges with 3 Sc, and corners with 3 Mn and 6 Sc (Sc–Se–Sc 131 to 133°). Through its 6 Se, Sc2 shares a face with 1 Sc, edges with 3 Sc, and corners with 6 Mn and 3 Sc (Sc–Se–Sc 123°). Through its 6 Se, Sc3 shares a face with 1 Sc, edges with 3 Mn, and corners with 9 Sc (Sc–Se–Sc 123 to 133°).", "The formation energy is relative to antiferromagnetic δ-Mn (lower in r²SCAN than its usual form), hcp Sc (ferromagnetic in r²SCAN, unlike the real metal; the moments lower that metal by about 40 meV per Sc atom) and trigonal Se.", "The MnSe₂ in the mixture lies 46 meV per atom below a measured form, which is in space group Pa-3 (COD 1010097).", "The Mn ions lie on a symmetry axis and, by a rough count from the net moment, may have their d level partly filled. Uniform strains that split it led to no clearly lower state, but no run started from a Jahn–Teller distortion that alternates from ion to ion. So r²SCAN could have missed a gap that needs such a distortion, or an order of the orbitals or charges."]}, "run_times": {"relaxation_and_ground_state": ["The learned potential PET-OMat, first guess at the structure, which DFT may not use (10 atoms): 10 s on 4 vCPUs (AMD EPYC).", "r²SCAN single point, 2 runs (10 atoms, spin-polarised): 14 s (98 k-points, light settings) and 16 s (50 k-points) on 4 vCPUs (AMD EPYC).", "r²SCAN single point, 10 runs (spin-polarised): from 10 s (10 atoms, 6×6×6 k-mesh, light settings) to 1.8 min (40 atoms, 64 k-points, light settings) on 16 vCPUs (AMD EPYC), summing to 6.1 min.", "r²SCAN relaxation (10 atoms, 196 k-points, spin-polarised, 5 steps): 14 s on 16 vCPUs (AMD EPYC).", "r²SCAN single point with band energies, 2 runs (10 atoms, 432 k-points, spin-polarised): 24 s (bands at 18 k-points) and 37 s (bands at 172 k-points) on 16 vCPUs (AMD EPYC).", "Together these used 2.0 vCPU-hours."]}}